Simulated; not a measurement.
{"formula": "Ba4PuN5", "space_group": "I4", "property": "orbital make-up of the electronic states", "method": {"name": "r²SCAN, with Löwdin's projections of the states", "program": "our DFT code", "known_error": "In our tests on 61 crystals, our DFT code and VASP agreed within 0.05 eV on a centre and 1 point on a share nine times in ten, but another choice of orbitals often changes a share by 10 to 60% of itself, and typically moves a centre by 0.1 eV, or by 0.3 for an early metal's d and 0.7 for a metal's p."}, "notes": ["Our DFT code projects the states on free atoms' orbitals, made orthogonal by Löwdin's method, and our own script averages over energy, so counts and shares are approximate.", "A shell's centre is the mean energy of the middle 80% of its filled states, over all its element's atoms, and its marks are the means around their 10% and 90% points. Its count includes its share of the bonds, so a formally empty shell has one too.", "What a shell has below the lowest energy that is counted, as in the 2s bands of N, O and F, is left out, so its count can be short.", "Energies are from the valence-band top, and states are counted down to −12 eV, or −17 for Ba 5p. A shell may have gaps between its marks, so its centre is a mean and needn't be a level. Weight in a distant band can pull a mark far out, and the centre too.", "In reality the 5f states of Pu are much changed by spin–orbit coupling and by correlation, which are left out, so their figures are only a rough guide.", "The shares of the highest filled and the lowest empty state are means over any states that are degenerate with them. Those within 0.3 eV can differ, since a flatter band nearby can outweigh that state.", "The rest of the states lies in shells that aren't named, such as most elements' outer s, or in no orbital, as between the atoms. Most metals' empty p shells aren't projected on, so their neighbours' counts and shares take in part of that weight.", "The empty d shell of Ba is projected on for the shares, and not for the counts.", "The d shells of Ba and Pu are wide enough to take in part of the neighbours' states, so their weight in the filled states can be too high.", "These states are calculated without spin–orbit coupling, which would split Ba 5p.", "The remaining notes are on the crystal's structure and ground state.", "A partly filled 5f shell has several states in r²SCAN, and a calculation can end in one that is up to 0.1 eV per atom above the lowest, with another gap and another ranking of the magnetic orders.", "r²SCAN puts the filled 5f levels of plutonium too high and the empty ones too low, so the real gap may be much wider than r²SCAN's.", "The ground state's two gaps alone don't show whether spin–orbit coupling has inverted the bands.", "With spin–orbit coupling a gap in r²SCAN is usually too narrow, unless the bands are inverted, so it needn't be nearer the real one than the gap without.", "r²SCAN can choose the wrong magnetic order, or give one to a crystal that really has none."], "caution": "The crystal's structure or ground state is in some doubt; see the notes after the results.", "structure": {"cell": {"a": 8.529, "c": 5.565}, "sites": [["Ba", "8c", 0.1027, 0.2948, 0], ["Pu", "2a", 0, 0, 0.4856], ["N", "2a", 0, 0, 0.0953], ["N", "8c", 0.0792, 0.2268, 0.5004]], "relaxed_in": "r²SCAN", "starting_structure": "a calculated one from the Alexandria database"}, "values": {"filled_shells": {"Ba 5p": {"electrons_per_atom": 5.9, "centre_eV": -12.82, "lower_mark_eV": -14.0, "upper_mark_eV": -11.2}, "Pu 6d": {"electrons_per_atom": 2.1, "centre_eV": -2.68, "lower_mark_eV": -6.0, "upper_mark_eV": -1.8}, "Pu 5f": {"electrons_per_atom": 5.0, "centre_eV": -1.57, "lower_mark_eV": -2.5, "upper_mark_eV": -0.8}, "N 2p": {"electrons_per_atom": 4.1, "centre_eV": -1.83, "lower_mark_eV": -2.9, "upper_mark_eV": -0.6}}, "shares_within_0.3_eV_of_the_valence_band_top_percent": {"N 2p": 77, "Ba 5d": 9, "Pu 5f": 5, "Pu 6d": 1, "the rest": 9}, "shares_within_0.3_eV_of_the_conduction_band_bottom_percent": {"Pu 5f": 63, "Ba 5d": 16, "N 2p": 15, "Pu 6d": 2, "the rest": 5}, "shares_of_the_highest_filled_state_percent": {"N 2p": 78, "Pu 5f": 6, "Ba 5d": 6, "the rest": 10}, "shares_of_the_lowest_empty_state_percent": {"Pu 5f": 63, "Ba 5d": 13, "N 2p": 13, "Pu 6d": 4, "the rest": 6}}, "ground_state": {"method": "r²SCAN", "program": "our DFT code", "energy_above_hull_meV_per_atom": 30, "magnetic_order": "antiferromagnetic"}, "notes_on_the_results": {"notes": ["The highest energy at which Ba 5p holds most of the states is −11.52 eV, and the next band begins 0.20 eV above that.", "The remaining notes are on the crystal's structure and ground state.", "The ground state's moments on plutonium are the spins alone, without the orbital moments that spin–orbit coupling brings. The real moments on plutonium, and their order, may be quite different, or they may vanish."]}, "run_times": {"this_property": ["Our DFT code, r²SCAN single point with density of states, 2 runs (20 atoms, 100 k-points, 486-point k-mesh for the density of states, spin-polarised): 12 to 15 min each on 16 vCPUs (Intel Xeon).", "Of these, the runs added for the analysis of the shells (methods run: r²SCAN) used 4.1 vCPU-hours.", "Of these, the runs added for the analysis of the band edges (methods run: r²SCAN) used 3.1 vCPU-hours.", "A calculation may also rest on runs that weren't added for it."]}}